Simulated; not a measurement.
{"fragment": "CH3CHCHC", "formula": "C4H5", "face": "θ-CuAl₂(001)", "about": "Part of a network of reactions for the thermal atomic layer deposition of CuAl2 on itself. The slab was cut from the crystal at rev-vdW-DF2's lattice (a = 6.044, c = 4.870 Å), and is 7.1 Å thick, with its lowest 55% of atoms held and Al outermost. In rev-vdW-DF2 it had the lowest surface energy of 29 endings of 9 low-index faces that aren't polar, each in its smallest cell, at chemical potentials midway between those of the film's equilibria with its two neighbouring solids. In rev-vdW-DF2's tests of this slab with Cl, CO and an adatom, a finer k-mesh than the energies' moved an energy of adsorption by up to 0.07 eV (5.8%), a wider cell (where the site was the same) by 0.02 eV (1.8%), and more held layers by 0.10 eV (8.0%), where the percentages are of those energies' mean size. The film is taken to be this form of the crystal, though it may grow in another, or be amorphous.", "method": "Plane-wave PAW DFT. rev-vdW-DF2 made the structures and vibrations, from starts that learned potentials proposed, and r²SCAN+rVV10, optB88-vdW and RPBE are single points on those structures. optB88-vdW is close kin to rev-vdW-DF2, so their agreement shows little, and RPBE has no dispersion, so it binds large fragments too weakly. A star marks what is adsorbed. Each fragment is alone in its cell on a clean face, where a film that grows is crowded and rough. Energies are electronic, with no zero-point energy unless they say so. The slab is Al64Cu24, with its lowest 48 atoms held, in a cell of 1.46 nm² by 25 Å, with a dipole correction. Its k-mesh is 3×3 for structures and 3×3 for energies, which are extrapolated from a Gaussian smearing of 0.2 eV. Each energy had a search for lower electronic states. rev-vdW-DF2's also tested for a magnet, and the other methods have spin only where it found one. Free molecules and solids were relaxed in rev-vdW-DF2 too, in cells and meshes of their own, and each method has one cutoff for them and the slab. Atoms count as bonded within 1.22 times the sum of their covalent radii plus 0.1 Å, and hollows of different stacking aren't told apart. Wavenumbers are with the slab held still, so by the reduced mass the stretch of a bond to one of its atoms is too low, by up to about half where that atom is much the lighter.", "search": "The learned potential PET-MAD relaxed 112 starts, which were made by docking it at random sites. It then tried 64 changes to the lowest. Another learned potential relaxed 144 more starts. DFT relaxed 3 of the proposed structures.", "known_errors": ["Against 9 binding energies of H, O and small molecules on Ru, Rh and Ir, derived from measurements, the mean absolute error was 0.33 eV (29% of the mean size) in rev-vdW-DF2, 0.49 (43%) in r²SCAN+rVV10, 0.33 (29%) in optB88-vdW and 0.29 (25%) in RPBE. In rev-vdW-DF2, all of them were too strong. RPBE's error is mostly that of NH₃ and two alkanes, which it binds too weakly or not at all. In rev-vdW-DF2, 7 differences between them of over 0.2 eV (0.61 on average) were 25% off, and 100% had the right sign. So rev-vdW-DF2 missed our pass mark (0.2 eV and 25%, with differences under 50% off and 85% right in sign). Trends between faces are barely tested. No measured case had a halogen, a precursor or a large ligand, or was on Mo or a compound.", "A random 75 early fragments were searched again, about three times as hard and from another seed. In rev-vdW-DF2 that found a state over 0.1 eV lower (3% of a mean formation energy) in 6 of them, by at most 0.8 eV. The larger ones among them had had about 50 to 65 starts on PET-MAD, where later ones have 112."], "first_starts_that_became_something_else_on_PET-MAD": {"cyclo[CCH(CH3)CH]*": 3}, "formation_energy_eV": {"reaction": "4 CH4(g) → CH3CHCHC* + 5.5 H2(g)", "rev-vdW-DF2": 3.62, "r²SCAN+rVV10": 4.11, "optB88-vdW": 3.47, "RPBE": 4.66, "range": "1.19 eV, 30% of their mean size (0.64 eV without RPBE)", "signs": "agree"}, "in_rev-vdW-DF2": {"bonded": "C to 3 Al; C to 1 Al (×2)", "bonds_to_the_slab_Å": {"C1–Al(s)": [2.0, 2.04, 2.1], "C2–Al(s)": [2.41], "C4–Al(s)": [2.12]}, "own_bonds_Å": {"C1–C2": 1.4, "C2–H3": 1.11, "C2–C4": 1.47, "C4–H5": 1.11, "C4–C6": 1.53, "C6–H7": 1.1, "C6–H8": 1.1, "C6–H9": 1.1}, "bader_charge_e": -2.35, "bader_charges_e": {"C1": -1.72, "C2": -0.14, "H3": 0.02, "C4": -0.5, "H5": 0.01, "C6": 0.02, "H7": -0.01, "H8": -0.02, "H9": -0.01}, "work_function_eV": {"clean": 4.06, "with_it": 3.97}, "largest_move_of_a_slab_atom_Å": 0.7, "poses_and_their_eV_above_it_on_the_structures_mesh": [["C to 3 Al; C to 1 Al (×2)", 0.0], ["C to 3 Al; C to 1 Al (×2)", 0.08], ["C to 3 Al", 0.17]], "structure_Å": "C1 0.00 0.00 1.26; C2 -0.21 1.11 2.10; H3 0.65 1.56 2.63; C4 -1.49 1.79 2.30; H5 -2.29 1.06 2.51; C6 -1.48 2.94 3.30; H7 -2.46 3.43 3.36; H8 -0.75 3.72 3.00; H9 -1.20 2.60 4.31; Al(s) -1.47 -0.73 0.12; Al(s) 0.69 1.42 -0.12; Al(s) 1.41 -1.22 0.43; Al(s) -2.19 2.42 0.40"}, "run_times": ["a search for a fragment's poses with the learned potential PET-MAD (97 atoms): 422 s on 16 vCPUs (AMD EPYC).", "relaxations with a learned potential, and not DFT (97 atoms): 31 s on one shared H100.", "rev-vdW-DF2 relaxation of a slab, 4 runs (88 to 97 atoms): 45 to 289 s each on 16 vCPUs (AMD EPYC).", "rev-vdW-DF2 single point on a slab, with a search for lower electronic states, 3 runs (88 to 97 atoms): 29 to 245 s each on 16 vCPUs (AMD EPYC).", "r²SCAN+rVV10 single point on a slab, with a search for lower electronic states, 2 runs (88 to 97 atoms): 112 to 124 s each on 16 vCPUs (AMD EPYC).", "optB88-vdW single point on a slab, with a search for lower electronic states, 2 runs (88 to 97 atoms): 32 to 71 s each on 16 vCPUs (AMD EPYC).", "RPBE single point on a slab, with a search for lower electronic states, 2 runs (88 to 97 atoms): 34 to 37 s each on 16 vCPUs (AMD EPYC).", "rev-vdW-DF2 force constants of an adsorbate by finite differences in the DFT code, 2 runs (97 atoms): 568 to 790 s each on 16 vCPUs (AMD EPYC)."]}